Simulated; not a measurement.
{"formula": "Al2Te5", "space_group": "C2/m", "property": "band gap", "method": {"name": "HSE06, without phonons or spin–orbit coupling, but for the values that name the coupling", "program": "dft", "known_error": "In our tests on 150 semiconductors to which it gave 1 to 4 eV, HSE06 missed the measured gap by 0.3 eV on average, and was up to about 1 eV too narrow in ionic ones."}, "notes": ["HSE06's band edges were sought on its k-mesh, at points where the ground state's bands lie at or near their edges, and where its own levels pointed to a narrower gap. So a place that symmetry doesn't fix is usually taken from those bands, and is only rough.", "The change that spin–orbit coupling makes to the gap is from HSE06 made self-consistent with it.", "Coordinates of k are in the reciprocal axes of the conventional cell."], "values": {"band_gap_eV": 1.43, "gap_type": "indirect", "valence_top_at": "near k = (0, 0.16, 0)", "conduction_bottom_at": "zone-boundary point k = (1, 0, −0.5)", "least_direct_gap_eV": 1.85, "least_direct_gap_at": "zone-boundary point k = (1, 0, −0.5)", "band_gap_with_spin_orbit_eV": 1.39, "least_direct_gap_with_spin_orbit_eV": 1.59}, "structure": {"cell": {"a": 13.706, "b": 4.168, "c": 9.944, "beta": 126.8}, "sites": [["Al", "4i", 0.3726, 0, 0.5972], ["Te", "2a", 0, 0, 0], ["Te", "4i", 0.182, 0, 0.607], ["Te", "4i", 0.4116, 0, 0.1242]], "relaxed_in": "r²SCAN+rVV10", "starting_structure": "a calculated one from the Materials Project"}, "ground_state": {"method": "r²SCAN+rVV10", "program": "dft", "energy_above_hull_meV_per_atom": 0, "band_gap_eV": 1.17, "band_gap_with_spin_orbit_eV": 1.14, "magnetic_order": "none"}, "run_times": {"this_property": ["HSE06 single point with band energies, 2 runs (7 atoms): 43 s (24 k-points, bands at 3 k-points) and 2.6 min (81 k-points, bands at 8 k-points) on 16 vCPUs (AMD EPYC).", "HSE06+SOC single point with band energies (7 atoms, 24 k-points, bands at 3 k-points): 4.0 min on 16 vCPUs (AMD EPYC).", "Together these used 2.0 vCPU-hours."]}}